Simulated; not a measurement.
{"formula": "CoNi3Cu2", "space_group": "P-3m1", "property": "magnetic ground state among collinear orders", "method": {"name": "r²SCAN", "program": "dft", "known_error": "On metals of V to Ni other than oxides and halides in our tests, it told rightly whether a magnet has a net moment or is an antiferromagnet in 82 of 96, made strong magnets' net moments 14% too large on average, and gave moments to 13 of 22 that have no magnetic order. Its competing phases and elements may have used any of our builds. Put on one zero, their energies agreed within 0.13 meV per atom in nine of ten, but about one magnetic run in fifty ended in another state."}, "notes": ["The moments are spins alone, and a site's is that within a sphere whose radius is about 0.4 of its atom's shortest bond.", "A label such as Cu1 counts that element's sites, in the structure's order.", "Moments that are too large can reverse the polarisation's sign, as they do in iron.", "r²SCAN puts the magnetic metals Cr, Fe and Co too low in energy beside many of their compounds, so one that has been made can seem unstable, most of all where that element is among its competing phases.", "In our tests r²SCAN made most magnetic metals' net moments too large, a few by over half. A weak moment can be several times too large, and even a large one may not be real."], "caution": "Some of these results are doubtful; see the notes after them.", "values": {"magnetic_order": "ferromagnetic", "kind_of_order_is_decided_in_this_method": false, "net_moment_μB_per_formula_unit": 3.83, "magnetisation_T": 0.68, "site_moments_μB": {"Co": 2.06, "Ni": 0.7, "Cu1": -0.03}, "spin_polarisation_at_fermi_level_percent": -68, "list_of_orders": [{"order": "parallel spins", "energy_meV_per_magnetic_atom": 0}, {"order": "spins opposed in none of the Co–Co pairs at 3.46 Å and all at 5.09 Å", "energy_meV_per_magnetic_atom": 3.0}, {"order": "spins opposed in 1/6 of the Co–Co pairs at 3.46 Å and 1/3 at 5.09 Å", "energy_meV_per_magnetic_atom": 25}, {"order": "spins opposed in 1/3 of the Co–Co pairs at 3.46 Å and 1/3 at 5.09 Å", "energy_meV_per_magnetic_atom": 50}, {"order": "spins opposed in all of the Co–Co pairs at 3.46 Å and all at 5.09 Å", "energy_meV_per_magnetic_atom": 52}]}, "structure": {"cell": {"a": 4.957, "c": 6.147}, "sites": [["Co", "2d", "1/3", "2/3", 0.3424], ["Ni", "6i", 0.167, 0.833, 0.6628], ["Cu", "1a", 0, 0, 0], ["Cu", "3e", 0.5, 0, 0]], "relaxed_in": "r²SCAN", "starting_structure": "a calculated one from the Alexandria database"}, "ground_state": {"method": "r²SCAN", "program": "dft", "energy_above_hull_meV_per_atom": 59}, "notes_on_the_results": {"notes": ["By their coarse meshes of k-points, the list's energies can be several meV off.", "The polarisation is averaged over about 0.1 eV, and is negative since it favours the minority spin.", "The magnetic order is undecided, since the lowest states are too close to rank with confidence. One of them has opposed spins and no net moment, and the values are for another.", "This is the lowest state found from 11 collinear starts. The list's distances and energies, per Co or Ni atom, are from rougher runs with fewer k-points, on the structure relaxed from parallel spins. With the two compared states relaxed and with the full k-points, the best other state lies 2.7 meV per Co or Ni atom higher. The list leaves out further states, from +50 up."]}}